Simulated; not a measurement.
{"property": "how strain changes a hop's barrier", "host": "rock-salt ZrN", "formula": "ZrN", "defect": "S on a site of N paired with a vacancy of N", "symbol": "S_N–v_N", "method": "Plane-wave PAW DFT, in a supercell of 128 sites with 4×4×4 k-points, Methfessel–Paxton smearing of 0.2 eV and the defect's own symmetry, at 0 K and without vibrations, dispersion or spin–orbit coupling. The starts are the lowest form and the highest saddle of the lowest path for long-range travel that a search with elastic bands had found in r²SCAN, without strain and with an older build. That path keeps the vacancy within 4.6 Å of the guest. PBEsol relaxed the atoms to 0.005 eV/Å without strain, and to 0.01 at each strain of the series. The saddle, to twice those forces, came from a minimum-mode search on 2×2×2 k-points that tested its curvature and order once but not its ends, and was mostly followed by relaxations across that mode and our own Newton steps along it. r²SCAN and RPBE each moved the atoms again, without strain. Each method has its own lattice and elastic constants, and its cutoff's middle is 510 eV in PBEsol, 570 eV in r²SCAN and 510 eV in RPBE. Each relaxed cell was searched for lower electronic states of that symmetry. A strained one starts from the unstrained structure and magnetic order, so another form may come lower under strain. Dipoles come from the stress less the perfect supercell's, averaged over the defect's own symmetry.", "known_error": "This kind missed its check against measurements. The main methods missed five measured migration volumes, all small and four of them in metals, by 93% of their mean size on average, and one in its sign. PBEsol came within 15% on average of ten activation volumes of diffusion in Cu, Ag, Au and Al, but those are mostly the vacancy's formation. Five interstitials' anisotropies at rest in bcc metals came within 4% on average, though four were measured only as one range. No compound or saddle's anisotropy was checked. The k-mesh suits the barrier and the migration volume, in which its error mostly cancels, but is coarse for each state's own relaxation volume and dipole. ", "definitions": "Strain and stress are positive in tension. The conventional cell's a lies along x and its b in the plane of x and y, and tensors are listed as xx, yy, zz, yz, xz and xy. The elastic dipole is minus the formation energy's slope in the strain, with the atoms' chemical potentials fixed. The relaxation volume is that energy's slope in the pressure, where 1 Å³ is 6.24 meV/GPa. It's the crystal's change of volume at a fixed number of sites. An atom's listed neighbours are only its nearest, and may leave out bonds that are over about a tenth longer. So these volumes and the series leave out the new site that a vacancy's atom may take elsewhere, which its formation volume and enthalpy would include. The barrier is the saddle's energy over the lowest form's, which needn't lie beside it, and leaves out the defect's formation. The migration dipole is the saddle's less the mean over the lowest form's orientations, and a positive migration volume means that pressure raises the barrier. Under biaxial strain the crystal is a film on the named plane with a free face, and under uniaxial stress a bar along the named direction with free sides, both by linear elasticity. Slopes are for the printed orientation under each equivalent plane or direction. The series takes at each sign the one that lowers the energy most, as if the defect could turn, and does so for the form and the saddle separately, so it gives the easiest copy of this hop, which needn't be enough for long-range travel. The barrier's slopes hold only while a strain splits the lowest form's orientations by less than kT.", "notes": ["Another form lay within 0.15 eV of the lowest, and could fall below it under strain.", "The series changes the barrier by more than the margin at which the search met another saddle on this path. No such rival was strained, so at the larger strains this needn't be the barrier to travel."], "host_crystal": {"space_group": "Fm-3m", "a_b_c_Å": {"PBEsol": [4.552, 4.552, 4.552], "r²SCAN": [4.586, 4.586, 4.586], "RPBE": [4.619, 4.619, 4.619]}, "volume_per_atom_Å3": {"PBEsol": 11.79, "r²SCAN": 12.06, "RPBE": 12.32}, "bulk_modulus_GPa": {"PBEsol": 269, "r²SCAN": 262, "RPBE": 237}, "elastic_constants_in_PBEsol_GPa": {"C11": 582, "C12": 112, "C44": 124}}, "lowest_form": {"structure_in_PBEsol": {"point_group_within_0.04_Å": "mm2", "in_words": "One S has 6 Zr at 2.42 to 2.44 Å, and lies on a site of N, which in the perfect crystal has 6 neighbours at a mean 2.28 Å. A site of N, which in the perfect crystal has 6 neighbours at a mean 2.28 Å, is empty, with 6 Zr at 2.33 to 2.36 Å from its middle.", "nearest_atoms_Å": ["S -1.13 -1.13 0.00", "Zr 1.12 1.12 -2.33", "Zr 1.12 1.12 2.33", "Zr 1.14 3.48 0.00", "Zr 3.48 1.14 0.00", "Zr -1.23 1.29 0.00", "Zr 1.29 -1.23 0.00", "Zr -1.15 -1.15 -2.44", "Zr -1.14 -3.56 0.00", "Zr -1.15 -1.15 2.44", "Zr -3.56 -1.14 0.00"]}, "Bader_charges_and_volumes_in_PBEsol": "S -1.55 e and 17.4 Å³; the perfect host's N -1.87 e and 12.0 Å³; the perfect host's Zr +1.87 e and 11.6 Å³", "elastic_dipole_eV": {"PBEsol": [18.4, 18.4, 18.2, 0.0, 0.0, -1.0], "r²SCAN": [19.0, 19.0, 18.7, 0.0, 0.0, -0.8], "RPBE": [17.8, 17.8, 17.5, 0.0, 0.0, -1.0]}, "relaxation_volume_Å3": {"PBEsol": 10.9, "r²SCAN": 11.5, "RPBE": 12.0}}, "saddle": {"structure_in_PBEsol": {"point_group_within_0.04_Å": "mmm", "in_words": "One S lies between the sites, with 2 Zr at 2.19 Å. One Zr has 2 N at 2.10 Å and 1 S at 2.19 Å, and lies 0.58 Å from a site of Zr, which in the perfect crystal has 6 neighbours at a mean 2.28 Å. A site of N, which in the perfect crystal has 6 neighbours at a mean 2.28 Å, is empty, with 4 Zr at 2.23 to 2.35 Å and 2 Zr at 2.71 to 2.72 Å from its middle. A second has the same distances. The host's other largest moves are Zr by 0.57 Å.", "nearest_atoms_Å": ["Zr -1.16 1.16 0.00", "S 0.38 -0.38 0.00", "N -3.23 0.77 0.00", "N -0.77 3.23 0.00", "Zr 1.93 -1.93 0.00", "Zr -0.72 -1.49 -2.23", "Zr 1.49 0.72 -2.23", "Zr -0.72 -1.49 2.23", "Zr 1.49 0.72 2.23", "Zr -0.75 -3.87 0.00", "Zr 3.87 0.75 0.00", "Zr 1.51 3.10 0.00", "Zr -3.10 -1.51 0.00"]}, "Bader_charges_and_volumes_in_PBEsol": "S -1.43 e and 18.3 Å³; Zr +1.50 e and 12.1 Å³", "elastic_dipole_eV": {"PBEsol": [35.8, 35.8, 2.7, 0.0, 0.0, -13.3], "r²SCAN": [35.8, 35.8, 4.0, 0.0, 0.0, -12.6], "RPBE": [34.2, 34.2, 4.4, 0.0, 0.0, -12.5]}, "relaxation_volume_Å3": {"PBEsol": 14.8, "r²SCAN": 15.4, "RPBE": 16.4}}, "hop": {"largest_moves_between_its_ends": "S by (2.2, 2.2, 0.0) Å", "barrier_eV": {"PBEsol": 3.92, "r²SCAN": 3.94, "RPBE": 3.7}, "migration_dipole_eV": {"PBEsol": [17.5, 17.5, -15.6, 0.0, 0.0, -13.3], "r²SCAN": [16.9, 16.9, -14.9, 0.0, 0.0, -12.6], "RPBE": [16.6, 16.6, -13.3, 0.0, 0.0, -12.5]}, "migration_volume_Å3": {"PBEsol": 3.9, "r²SCAN": 3.8, "RPBE": 4.5}, "slopes_of_the_barrier": {"meV_per_%_of_biaxial_strain": {"(0 0 1)": {"PBEsol": -411, "r²SCAN": -402, "RPBE": -389}, "(0 1 0), (1 0 0)": {"PBEsol": 49, "r²SCAN": 52, "RPBE": 39}}, "meV_per_%_of_strain_under_uniaxial_stress": {"[1 0 0], [0 1 0]": {"PBEsol": -172, "r²SCAN": -166, "RPBE": -160}, "[0 0 1]": {"PBEsol": 213, "r²SCAN": 209, "RPBE": 192}}}, "classical_rates_with_an_assumed_prefactor_of_1e13_per_s": {"at_400_°C": {"log10_of_hops_per_s": {"PBEsol": -16.4, "r²SCAN": -16.5, "RPBE": -14.7}, "factor_at_1_GPa_of_pressure": {"PBEsol": 0.66, "r²SCAN": 0.66, "RPBE": 0.62}, "range_of_the_methods_in_decades": 1.8}}}, "agreement_of_the_methods": "Each of the defect's volumes and slopes has 3 methods. Of the 7 that aren't close to zero, they agree on every sign, and their range is a median 10% of the largest size.", "series_in_PBEsol": {"hydrostatic_pressure": {"volume_change_%": [-1.5, 0.0, 1.5], "pressure_GPa": [4.17, 0.0, -3.89], "lowest_form": {"mean_distance_from_S_to_its_6_nearest_Zr_Å": [2.418, 2.433, 2.449], "mean_distance_from_an_empty_site_of_N_to_its_neighbours_Å": [2.33, 2.348, 2.366]}, "saddle": {"mean_distance_from_S_to_its_2_nearest_Zr_Å": [2.174, 2.185, 2.195], "mean_distance_from_an_empty_site_of_N_to_its_neighbours_less_any_that_has_left_its_site_Å": [2.414, 2.43, 2.448]}, "barrier_eV": [4.017, 3.921, 3.823]}, "biaxial_strain_on_(0 0 1)_unless_another_is_named": {"strain_%": [-2.0, -1.0, 0.0, 1.0, 2.0], "stress_GPa": [-14.84, -6.95, 0.0, 6.1, 11.43], "volume_change_per_unit_strain": 1.61, "lowest_form": {"plane": ["(0 1 0)", "(0 1 0)", null, "(0 0 1)", "(0 0 1)"], "mean_distance_from_S_to_its_6_nearest_Zr_Å": [2.401, 2.417, 2.433, 2.45, 2.467], "mean_distance_from_an_empty_site_of_N_to_its_neighbours_Å": [2.309, 2.328, 2.348, 2.366, 2.384]}, "saddle": {"plane": ["(0 1 0)", "(0 1 0)", null, "(0 0 1)", "(0 0 1)"], "mean_distance_from_S_to_its_2_nearest_Zr_Å": [2.174, 2.178, 2.185, 2.205, 2.227], "mean_distance_from_an_empty_site_of_N_to_its_neighbours_less_any_that_has_left_its_site_Å": [2.395, 2.412, 2.43, 2.448, 2.466]}, "barrier_eV": [3.683, 3.839, 3.921, 3.508, 3.088]}, "uniaxial_stress_along_[1 0 0]_unless_another_is_named": {"strain_%": [-1.0, 0.0, 1.0], "stress_GPa": [-5.77, 0.0, 5.15], "volume_change_per_unit_strain": 0.68, "lowest_form": {"direction": ["[0 0 1]", null, "[1 0 0]"], "mean_distance_from_S_to_its_6_nearest_Zr_Å": [2.427, 2.433, 2.44], "mean_distance_from_an_empty_site_of_N_to_its_neighbours_Å": [2.339, 2.348, 2.355]}, "saddle": {"direction": ["[0 0 1]", null, "[1 0 0]"], "mean_distance_from_S_to_its_2_nearest_Zr_Å": [2.188, 2.185, 2.193], "mean_distance_from_an_empty_site_of_N_to_its_neighbours_less_any_that_has_left_its_site_Å": [2.423, 2.43, 2.438]}, "barrier_eV": [3.691, 3.921, 3.736]}}, "run_times": ["PBEsol relaxation and search for lower states of the perfect supercell, in the DFT code (128 atoms): 78 s on 32 vCPUs (AMD EPYC).", "PBEsol relaxation and search for lower states, in the DFT code (127 atoms): 1,326 s on 32 vCPUs (Intel Xeon).", "PBEsol relaxations and searches for lower states under strain of the perfect supercell, in the DFT code, 5 runs (128 atoms): 150 to 630 s each on 32 vCPUs (AMD EPYC, Intel Xeon).", "PBEsol relaxations and searches for lower states under strain, in the DFT code, 3 runs (127 atoms): 714 to 2,308 s each on 32 vCPUs (AMD EPYC, Intel Xeon).", "PBEsol saddle search, in the DFT code (127 atoms): 425 s on 32 vCPUs (AMD EPYC).", "PBEsol saddle search and search for lower states, in the DFT code (127 atoms): 365 s on 32 vCPUs (AMD EPYC).", "PBEsol saddle searches and searches for lower states under strain, in the DFT code, 3 runs (127 atoms): 1,096 to 2,594 s each on 32 vCPUs (Intel Xeon).", "r²SCAN relaxation and search for lower states of the perfect supercell, in the DFT code (128 atoms): 92 s on 32 vCPUs (AMD EPYC).", "r²SCAN relaxation and search for lower states, in the DFT code (127 atoms): 687 s on 32 vCPUs (AMD EPYC).", "r²SCAN saddle search and search for lower states, in the DFT code (127 atoms): 1,042 s on 32 vCPUs (Intel Xeon).", "RPBE relaxation and search for lower states of the perfect supercell, in the DFT code (128 atoms): 78 s on 32 vCPUs (Intel Xeon).", "RPBE relaxation and search for lower states, in the DFT code (127 atoms): 543 s on 32 vCPUs (Intel Xeon).", "RPBE saddle search and search for lower states, in the DFT code (127 atoms): 1,088 s on 32 vCPUs (Intel Xeon)."]}